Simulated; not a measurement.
{"formula": "Y2GeSe4", "space_group": "Fd-3m", "property": "orbital make-up of the electronic states", "method": {"name": "r²SCAN+rVV10, with Löwdin's projections of the states", "program": "our DFT code", "known_error": "In our tests on 61 crystals, our DFT code and VASP agreed within 0.05 eV on a centre and 1 point on a share nine times in ten, but another choice of orbitals often changes a share by 10 to 60% of itself, and typically moves a centre by 0.1 eV, or by 0.3 for an early metal's d and 0.7 for a metal's p."}, "notes": ["Our DFT code projects the states on free atoms' orbitals, made orthogonal by Löwdin's method, and our own script averages over energy, so counts and shares are approximate.", "A shell's centre is the mean energy of the middle 80% of its filled states, over all its element's atoms, and its marks are the means around their 10% and 90% points. Its count includes its share of the bonds, so a formally empty shell has one too.", "Energies are from the valence-band top, and states are counted down to −17 eV. A shell may have gaps between its marks, so its centre is a mean and needn't be a level. Weight in a distant band can pull a mark far out, and the centre too.", "The shares of the highest filled and the lowest empty state are means over any states that are degenerate with them. Those within 0.3 eV can differ, since a flatter band nearby can outweigh that state.", "The rest of the states lies in shells that aren't named, such as most elements' outer s, or in no orbital, as between the atoms. Most metals' empty p shells aren't projected on, so their neighbours' counts and shares take in part of that weight.", "The d shell of Y is wide enough to take in part of the neighbours' states, so its weight in the filled states can be too high.", "These states are calculated without spin–orbit coupling, which would split Se 4p.", "The remaining notes are on the crystal's structure and ground state.", "The gap in r²SCAN+rVV10 is typically 20 to 30% too narrow, by our tests."], "values": {"filled_shells": {"Y 4d": {"electrons_per_atom": 1.8, "centre_eV": null, "lower_mark_eV": null, "upper_mark_eV": -1.2}, "Ge 4s": {"electrons_per_atom": 1.9, "centre_eV": -6.96, "lower_mark_eV": -10.9, "upper_mark_eV": -0.5}, "Ge 4p": {"electrons_per_atom": 1.8, "centre_eV": null, "lower_mark_eV": null, "upper_mark_eV": -2.2}, "Se 4p": {"electrons_per_atom": 4.6, "centre_eV": -2.67, "lower_mark_eV": -4.2, "upper_mark_eV": -1.3}}, "shares_within_0.3_eV_of_the_valence_band_top_percent": {"Se 4p": 57, "Ge 4s": 19, "Y 4d": 15, "Ge 4p": 2, "the rest": 6}, "shares_within_0.3_eV_of_the_conduction_band_bottom_percent": {"Y 4d": 49, "Ge 4p": 36, "Se 4p": 5, "Ge 4s": 1, "the rest": 8}, "shares_of_the_highest_filled_state_percent": {"Se 4p": 62, "Ge 4s": 20, "Y 4d": 13, "the rest": 5}, "shares_of_the_lowest_empty_state_percent": {"Y 4d": 50, "Ge 4p": 41, "Se 4p": 2, "the rest": 7}}, "structure": {"origin_choice": 2, "cell": {"a": 11.721}, "sites": [["Y", "16c", 0, 0, 0], ["Ge", "8b", 0.375, 0.375, 0.375], ["Se", "32e", 0.2434, 0.2434, 0.2434]], "relaxed_in": "r²SCAN+rVV10", "starting_structure": "a calculated one from the Open Quantum Materials Database"}, "ground_state": {"method": "r²SCAN+rVV10", "program": "our DFT code", "energy_above_hull_meV_per_atom": 92, "magnetic_order": "none"}, "notes_on_the_results": {"notes": ["Part of Y 4d lies far down, among the s bands, which pull its lower mark down to −11.5 eV, and can pull its centre too, which comes out at −3.50 eV, so neither is given as a value.", "Part of Ge 4p lies far down, among the s bands, which pull its lower mark down to −11.7 eV, and can pull its centre too, which comes out at −4.33 eV, so neither is given as a value."]}, "run_times": {"this_property": ["Our DFT code, r²SCAN+rVV10 single point with density of states (14 atoms, 4×4×4 k-mesh, 8×8×8 k-mesh for the density of states): 18 s on 16 vCPUs (AMD EPYC)."]}}